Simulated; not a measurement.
{"formula": "MnZrF6", "space_group": "R-3", "property": "band gap", "method": {"name": "HSE06, without phonons or spin–orbit coupling", "program": "dft", "known_error": "We have no test on such salts of divalent manganese, and in our tests on ten ionic halides without moments, to which it gave 4 to 6 eV, HSE06 was 1.1 to 2.6 eV narrower than the measured band gap."}, "notes": ["Whether the gap is direct is judged in the zone of the magnetic cell, which is twice as large as the crystal's primitive cell and folds its bands.", "Excitations within a partly filled d shell can absorb light far below this gap.", "The remaining notes are on the crystal's structure and ground state.", "r²SCAN+U can choose the wrong magnetic order, or give one to a crystal that really has none."], "structure": {"cell": {"a": 5.638, "c": 14.337}, "sites": [["Mn", "3a", 0, 0, 0], ["Zr", "3b", 0, 0, 0.5], ["F", "18f", 0.0079, 0.4286, 0.2479]], "relaxed_in": "r²SCAN+U (U = 1.7 eV on Mn)", "starting_structure": "a guess, made by putting other elements into another crystal's structure, and relaxing or resizing it with learned potentials"}, "values": {"band_gap_eV": 5.94, "gap_type": "direct", "least_direct_gap_eV": 5.94, "sizes_of_the_largest_moments_within_atomic_spheres_μB": {"Mn": 4.29}}, "ground_state": {"method": "r²SCAN+U", "program": "dft", "energy_above_hull_meV_per_atom": 16, "band_gap_eV": 4.74, "magnetic_order": "antiferromagnetic"}, "notes_on_the_results": {"notes": ["The remaining notes are on the crystal's structure and ground state.", "The crystal lies 16 meV per atom above another structure of this formula, one from our own calculations in space group C2/m."]}, "run_times": {"this_property": ["HSE06 single point with band energies (16 atoms, 25 k-points, bands at 3 k-points, spin-polarised): 62 s on 16 vCPUs (AMD EPYC)."]}}